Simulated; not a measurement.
{"formula": "InAl3Sb4", "space_group": "P-43m", "property": "electric field gradients and quadrupole couplings", "method": {"name": "r²SCAN+rVV10", "program": "dft", "known_error": "In our tests on 74 crystals, 83 quadrupole couplings of various elements lay typically 10% from the measured ones, and within 25% four times in five, though small ones can be far off."}, "notes": ["The gradients are for atoms at rest. Vzz is the tensor's principal value of largest size. A coupling is the size of eQVzz/h, for the isotope's tabulated quadrupole moment Q (Stone, IAEA, INDC(NDS)-0833, 2021).", "Spin–orbit coupling is left out, which can move the gradients at and beside In and Sb. In our tests it moved some heavy elements' by next to nothing, and Bi's in Bi₂Se₃ by over half.", "The remaining notes are on the crystal's structure and ground state.", "Without spin–orbit coupling, a narrow gap in r²SCAN+rVV10 of a compound of Sb, Te, Hg or Tl can be too wide as well as too narrow.", "With spin–orbit coupling a gap in r²SCAN+rVV10 is usually too narrow, so it needn't be nearer the real one than the gap without."], "values": {"sites": {"In": {"Vzz_1e21_V_per_m2": 0.0}, "Al": {"Vzz_1e21_V_per_m2": -0.37, "asymmetry": 0.0, "isotope": "27Al", "quadrupole_coupling_size_MHz": 1.32, "highest_NQR_line_MHz": 0.395}, "Sb": {"Vzz_1e21_V_per_m2": 2.73, "asymmetry": 0.0, "Vzz_axis": "along ⟨111⟩ (towards a neighbouring In)", "isotope": "121Sb", "quadrupole_coupling_size_MHz": 35.9, "highest_NQR_line_MHz": 10.8}}}, "structure": {"cell": {"a": 6.245}, "sites": [["In", "1a", 0, 0, 0], ["Al", "3c", 0, 0.5, 0.5], ["Sb", "4e", 0.2582, 0.2582, 0.2582]], "relaxed_in": "r²SCAN+rVV10", "starting_structure": "an ordered model of a disordered alloy, made by putting other elements into a structure from the Materials Project or the Crystallography Open Database and relaxing it with the learned potential PET-OMat"}, "ground_state": {"method": "r²SCAN+rVV10", "program": "dft", "energy_above_hull_meV_per_atom": 6, "magnetic_order": "none"}, "notes_on_the_results": {"notes": ["Among the atoms of Sb, Vzz lies along 4 different directions.", "By Löwdin's projections, Sb's p orbital along the axis of Vzz holds 1.20 electrons, and the two across it 1.20 each on average. These counts move charge from anions to cations, so they compare only between sites with like neighbours, and to about 0.03 electron. In our tests an imbalance of under 0.2 electron followed the gradient poorly."]}, "run_times": {"this_property": ["r²SCAN+rVV10 single point with electric field gradients (8 atoms, 256 k-points): 10 s on 4 vCPUs (AMD EPYC).", "r²SCAN+rVV10 single point (8 atoms, 256 k-points): 12 s on 4 vCPUs (AMD EPYC).", "Together these used 88 vCPU-seconds."]}}